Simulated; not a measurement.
{"formula": "ScZrCu4Al2", "space_group": "P4/mmm", "property": "optical response and colour of a metal", "method": {"name": "r²SCAN", "program": "dft", "known_error": "In our tests on 21 metals, its reflectance near 633 nm missed the measured one by 4 percentage points in the median, but by 19 to 28 in copper, TiN and AuAl₂, and in an earlier test by 38 in VN."}, "notes": ["The spectrum is that of independent particles, without local fields or spin–orbit coupling. The free electrons' damping isn't calculated, but taken as 0.1 eV. The transitions between bands are smeared by 0.1 eV, and their lifetimes, which would smooth peaks and dips, are left out.", "A reflectance is a flat surface's at normal incidence, and the colour is that of its mirror reflection in daylight. They and ε are means over polarisations. The film is free-standing and has that mean ε, and the sunlight is AM1.5G. The sphere is far smaller than the wavelength, and a value for a range is a mean over photon energy. The dip is the lowest clear local minimum from 390 to 750 nm, and its place is only rough.", "r²SCAN puts the filled d bands of Cu too high, so any transitions from them begin too low, in a true metal by some tenths of an eV.", "The lowest plasmon is taken as the first energy at which ε₁ rises through zero with an ε₂ under 2, or under 5 if that zero is sharp. The strongest peak of energy loss can lie far higher. Over 8 eV ε₁ often grazes zero, so the plasmon can be many eV wide, and another zero could have counted. Its energy hasn't been tested against measurement."], "values": {"unscreened_plasma_energy_of_free_electrons_eV": 4.68, "polarisation_of_plasmon_and_onset": "none, as they are those of the mean ε", "lowest_plasmon_eV": 14.83, "interband_onset_eV": null, "reflectance_percent": {"450 nm": 34, "550 nm": 43, "633 nm": 49, "650 nm": 50}, "permittivity_at_633_nm": {"ε1": -0.15, "ε2": 15}, "dip_in_reflectance": {"wavelength_nm": 440, "reflectance_percent": 34}, "interband_ε2": {"0.5 eV": 25, "0.75 eV": 19, "1 eV": 19, "1.25 eV": 23, "1.5 eV": 20, "2 eV": 14, "3 eV": 11, "5 eV": 11}, "plasmonic_quality_−ε1/ε2_at_633_nm": 0.01, "colour_CIELAB": {"L*": 72, "a*": 4, "b*": 10, "C*": 11}, "sunlight_absorbed_by_an_opaque_piece_percent": 48, "daylight_through_a_10_nm_film_percent": 36, "width_of_hyperbolic_range_eV": 0.0, "absorption_of_a_small_sphere_in_water_um2_per_um3": {"400 to 700 nm": 16, "700 to 1350 nm": 6.8}, "mean_interband_ε2_from_800_to_2500_nm": 21}, "structure": {"cell": {"a": 4.362, "c": 6.197}, "sites": [["Sc", "1a", 0, 0, 0], ["Zr", "1d", 0.5, 0.5, 0.5], ["Cu", "4i", 0, 0.5, 0.2455], ["Al", "1b", 0, 0, 0.5], ["Al", "1c", 0.5, 0.5, 0]], "relaxed_in": "r²SCAN", "starting_structure": "a calculated one from the Open Quantum Materials Database"}, "ground_state": {"method": "r²SCAN", "program": "dft", "energy_above_hull_meV_per_atom": 0, "magnetic_order": "none"}, "notes_on_the_results": {"notes": ["The mean ε₁ first rises through zero at 1.04 eV, but with an ε₂ of 22 that is too damped to count as a plasmon. The lowest zero that is sharp, or has little loss, is the plasmon at 14.83 eV.", "Up to 8 eV, the mean ε₂ of the transitions between bands has local peaks of 23 at 1.2 eV and 15 at 3.8 eV. It is already over 1 at 0.3 eV, the lowest energy that is looked at, so no onset is given. A clear window, in which it stays under 1 just above the plasmon, is looked for only where the plasmon lies under 5 eV.", "At 633 nm, by axis, ε is −0.51 + 14i across c and 0.57 + 17i along c.", "Between 0.5 and 5 eV, a small sphere of it in water absorbs with its most prominent peak at 2.32 eV, where its cross-section for each volume is 19 μm² per μm³ and ε is 1.1 + 10i for the polarisation that absorbs most. By 5 eV that cross-section has risen further, to 44. The sphere's plasmon needs ε₁ near −3.5 and a small ε₂.", "From 1.56 eV to 1.99 eV, ε₁ is negative for one polarisation and positive for another, and that is the widest of several such stretches. But to count as hyperbolic it has to be larger in size than ε₂ in both, and no such range is 0.05 eV wide. Within that stretch it comes nearest at 1.68 eV, where ε is −2.4 + 18i across c and 2.3 + 16i along c."]}, "run_times": {"this_property": ["r²SCAN single point with independent-particle optics (8 atoms, 490 k-points, 47 empty bands, k·p interpolation between the k-points): 16 min on 4 vCPUs (AMD EPYC)."]}}